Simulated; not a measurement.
{"formula": "Co2Mn3Fe(PO4)6", "space_group": "P1", "property": "orbital make-up of the electronic states", "method": {"name": "r²SCAN+U (U = 2.3 eV on Co, 1.7 eV on Mn and 2.5 eV on Fe), with Löwdin's projections of the states", "program": "our DFT code", "known_error": "In our tests on eleven compounds of Cr to Ni, VASP's U, which acts on other orbitals than our DFT code's, gave the d states 1 to 9 points more of the valence edge, in one made the lowest empty state another band's, and moved the d states' centre up by up to 0.4 eV and the anion's p down by up to 0.6 in the five where those were compared, while another choice of orbitals often changes a share by 10 to 60% of itself."}, "notes": ["Our DFT code projects the states on free atoms' orbitals, made orthogonal by Löwdin's method, and our own script averages over energy, so counts and shares are approximate.", "A shell's centre is the mean energy of the middle 80% of its filled states, over all its element's atoms, and its marks are the means around their 10% and 90% points. Its count includes its share of the bonds, so a formally empty shell has one too.", "What a shell has below the lowest energy that is counted, as in the 2s bands of N, O and F, is left out, so its count can be short.", "Energies are from the valence-band top, and states are counted down to −12 eV. A shell may have gaps between its marks, so its centre is a mean and needn't be a level. Weight in a distant band can pull a mark far out, and the centre too.", "The U lowers the filled states of the shell that it acts on and raises the empty ones, so these figures depend on its size.", "The shares of the highest filled and the lowest empty state are means over any states that are degenerate with them. Those within 0.3 eV can differ, since a flatter band nearby can outweigh that state.", "The rest of the states lies in shells that aren't named, such as most elements' outer s, or in no orbital, as between the atoms. Most metals' empty p shells aren't projected on, so their neighbours' counts and shares take in part of that weight.", "The remaining notes are on the crystal's structure and ground state.", "In our tests on oxides, the gap in r²SCAN with a U missed measured ones by 0.5 eV on average, and was about as often too wide as too narrow.", "r²SCAN+U can choose the wrong magnetic order, or give one to a crystal that really has none.", "With a U, an order of the d orbitals can distort a crystal far more than it really does."], "caution": "The crystal's structure or ground state is in some doubt; see the notes after the results.", "structure": {"cell": {"a": 8.294, "b": 8.377, "c": 8.427, "alpha": 119.57, "beta": 90.34, "gamma": 119.02}, "sites": [["Co", "1a", 0, 0, 0], ["Co", "1a", 0.4953, 0.9961, 0.4946], ["Mn", "1a", 0.1337, 0.7081, 0.8516], ["Mn", "1a", 0.6392, 0.7124, 0.3544], ["Mn", "1a", 0.8543, 0.2803, 0.1369], ["Fe", "1a", 0.3541, 0.2846, 0.6388], ["P", "1a", 0.0363, 0.7795, 0.5312], ["P", "1a", 0.2467, 0.4972, 0.0402], ["P", "1a", 0.4595, 0.2144, 0.2488], ["P", "1a", 0.5406, 0.7938, 0.7477], ["P", "1a", 0.7466, 0.4958, 0.9574], ["P", "1a", 0.9461, 0.1962, 0.4468], ["O", "1a", 0.0434, 0.8088, 0.7287], ["O", "1a", 0.0806, 0.318, 0.061], ["O", "1a", 0.1093, 0.1713, 0.4788], ["O", "1a", 0.1931, 0.6306, 0.0086], ["O", "1a", 0.2361, 0.9548, 0.5477], ["O", "1a", 0.2609, 0.053, 0.0924], ["O", "1a", 0.3028, 0.3683, 0.8803], ["O", "1a", 0.3775, 0.8186, 0.8031], ["O", "1a", 0.4092, 0.6722, 0.2404], ["O", "1a", 0.4506, 0.1733, 0.4087], ["O", "1a", 0.5104, 0.5791, 0.6942], ["O", "1a", 0.5108, 0.4475, 0.3291], ["O", "1a", 0.5612, 0.8282, 0.5805], ["O", "1a", 0.5868, 0.313, 0.7609], ["O", "1a", 0.6149, 0.1817, 0.1708], ["O", "1a", 0.6758, 0.6091, 0.1162], ["O", "1a", 0.7427, 0.9794, 0.911], ["O", "1a", 0.7439, 0.0059, 0.4201], ["O", "1a", 0.8206, 0.3809, 0.9986], ["O", "1a", 0.8801, 0.8158, 0.4941], ["O", "1a", 0.9104, 0.6848, 0.948], ["O", "1a", 0.9295, 0.1645, 0.2466], ["O", "1a", 0.969, 0.4044, 0.6036], ["O", "1a", 0.992, 0.5539, 0.3714]], "relaxed_in": "r²SCAN+U (U = 2.3 eV on Co, 1.7 eV on Mn and 2.5 eV on Fe)", "starting_structure": "a calculated one from the Alexandria database"}, "values": {"filled_shells": {"Co 3d": {"electrons_per_atom": 7.1, "centre_eV": -3.16, "lower_mark_eV": -5.8, "upper_mark_eV": -1.2}, "Mn 3d": {"electrons_per_atom": 4.8, "centre_eV": -4.74, "lower_mark_eV": -7.6, "upper_mark_eV": -1.6}, "Fe 3d": {"electrons_per_atom": 5.6, "centre_eV": -6.42, "lower_mark_eV": -8.4, "upper_mark_eV": -2.5}, "P 3p": {"electrons_per_atom": 1.0, "centre_eV": -6.07, "lower_mark_eV": -7.8, "upper_mark_eV": -3.1}, "O 2p": {"electrons_per_atom": 5.1, "centre_eV": -3.9, "lower_mark_eV": -7.9, "upper_mark_eV": -1.3}}, "shares_within_0.3_eV_of_the_valence_band_top_percent": {"O 2p": 48, "Mn 3d": 43, "P 3p": 1, "Co 3d": 1, "the rest": 7}, "shares_within_0.3_eV_of_the_conduction_band_bottom_percent": {"Mn 3d": 58, "O 2p": 29, "P 3p": 2, "the rest": 11}, "shares_of_the_highest_filled_state_percent": {"O 2p": 52, "Mn 3d": 41, "P 3p": 1, "Co 3d": 1, "the rest": 5}, "shares_of_the_lowest_empty_state_percent": {"Mn 3d": 61, "O 2p": 24, "P 3p": 3, "the rest": 12}, "other_spins_edge_below_the_valence_band_top_eV": 0.79, "other_spins_edge_above_the_conduction_band_bottom_eV": 0.37, "top_and_bottom_have_opposite_spins": false}, "ground_state": {"method": "r²SCAN+U", "program": "our DFT code", "energy_above_hull_meV_per_atom": 26, "magnetic_order": "ferrimagnetic", "kind_of_order_is_decided_in_this_method": false}, "notes_on_the_results": {"notes": ["The remaining notes are on the crystal's structure and ground state.", "The crystal's relaxation began in space group R3 with 36 atoms in the primitive cell, and didn't keep that symmetry.", "The magnetic order is undecided, since the lowest states are too close to rank with confidence.", "The electrons with a U may settle in several states, and this is the lowest that a search found in this cell."]}, "run_times": {"this_property": ["Our DFT code, r²SCAN+U single point with density of states (36 atoms, 5×5×5 k-mesh, 576-point k-mesh for the density of states, spin-polarised): 13 min on 16 vCPUs (AMD EPYC)."]}}